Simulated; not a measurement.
{"formula": "Ag3Sb4Te8", "space_group": "C2/m", "property": "orbital make-up of the electronic states", "method": {"name": "r²SCAN+rVV10, with Löwdin's projections of the states", "program": "our DFT code", "known_error": "In our tests on 61 crystals, our DFT code and VASP agreed within 0.05 eV on a centre and 1 point on a share nine times in ten, but another choice of orbitals often changes a share by 10 to 60% of itself, and typically moves a centre by 0.1 eV, or by 0.3 for an early metal's d and 0.7 for a metal's p."}, "notes": ["Our DFT code projects the states on free atoms' orbitals, made orthogonal by Löwdin's method, and our own script averages over energy, so counts and shares are approximate.", "A shell's centre is the mean energy of the middle 80% of its filled states, over all its element's atoms, and its marks are the means around their 10% and 90% points. Its count includes its share of the bonds, so a formally empty shell has one too.", "Energies are from the Fermi level, and states are counted down to −12 eV, or −17 for Sb 5s, Sb 5p, Te 5s and Te 5p. A shell may have gaps between its marks, so its centre is a mean and needn't be a level. Weight in a distant band can pull a mark far out, and the centre too.", "Densities of states are of both spins, and are converged to about 5%, except beside narrow peaks and in dips. Those at the Fermi level are averaged over about 0.1 eV, so beside a steep edge they take in its tail.", "The rest of the states lies in shells that aren't named, such as most elements' outer s, or in no orbital, as between the atoms. Most metals' empty p shells aren't projected on, so their neighbours' counts and shares take in part of that weight.", "These states are calculated without spin–orbit coupling, which would split Sb 5p and Te 5p."], "values": {"filled_shells": {"Ag 4d": {"electrons_per_atom": 9.9, "centre_eV": -4.22, "lower_mark_eV": -4.9, "upper_mark_eV": -3.0}, "Sb 5s": {"electrons_per_atom": 1.9, "centre_eV": -9.09, "lower_mark_eV": -12.6, "upper_mark_eV": -2.4}, "Sb 5p": {"electrons_per_atom": 2.8, "centre_eV": null, "lower_mark_eV": null, "upper_mark_eV": -1.3}, "Te 5s": {"electrons_per_atom": 1.9, "centre_eV": -11.23, "lower_mark_eV": -12.7, "upper_mark_eV": -6.6}, "Te 5p": {"electrons_per_atom": 4.4, "centre_eV": -2.8, "lower_mark_eV": -5.9, "upper_mark_eV": -0.6}}, "states_at_the_fermi_level_per_eV_per_atom": 0.45, "mean_states_per_eV_per_atom_in_ranges_from_the_fermi_level": {"−1.5 to 0 eV": 0.6, "−0.3 to 0 eV": 0.52, "0 to 0.3 eV": 0.25, "0 to 1.5 eV": 0.3}, "shares_at_the_fermi_level_percent": {"Te 5p": 66, "Sb 5p": 14, "Ag 4d": 9, "Sb 5s": 6, "Te 5s": 2, "the rest": 4}, "states_at_the_fermi_level_per_eV_per_atom_of_its_element": {"Ag 4d": 0.19, "Sb 5s": 0.094, "Sb 5p": 0.23, "Te 5s": 0.015, "Te 5p": 0.55}}, "structure": {"cell": {"a": 11.987, "b": 12.041, "c": 8.497, "beta": 134.65}, "sites": [["Ag", "2a", 0, 0, 0], ["Ag", "4e", 0.25, 0.25, 0], ["Sb", "2b", 0, 0.5, 0], ["Sb", "2c", 0, 0, 0.5], ["Sb", "4f", 0.25, 0.25, 0.5], ["Te", "4g", 0, 0.246, 0], ["Te", "4h", 0, 0.254, 0.5], ["Te", "4i", 0.248, 0, 0.0053], ["Te", "4i", 0.2525, 0, 0.492]], "relaxed_in": "r²SCAN+rVV10", "starting_structure": "a calculated one from the Alexandria database"}, "ground_state": {"method": "r²SCAN+rVV10", "program": "our DFT code", "energy_above_hull_meV_per_atom": 45, "magnetic_order": "none"}, "notes_on_the_results": {"notes": ["Part of Sb 5p lies far down, among the s bands, which pull its lower mark down to −9.7 eV, and can pull its centre too, which comes out at −4.00 eV, so neither is given as a value.", "Within 1.5 eV of the Fermi level the density of states, per eV and atom and averaged over about 0.1 eV, is highest (0.75) at −1.45 eV. Within 1.5 eV of the Fermi level it is lowest (0.16) at +0.25 eV."]}, "run_times": {"this_property": ["Our DFT code, r²SCAN+rVV10 single point with density of states (15 atoms, 150 k-points, 1,100-point k-mesh for the density of states): 5.8 min on 16 vCPUs (Intel Xeon)."]}}